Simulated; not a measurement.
{"formula": "Mn3RhTe8", "space_group": "R-3m", "property": "orbital make-up of the electronic states", "method": {"name": "r²SCAN+rVV10, with Löwdin's projections of the states", "program": "our DFT code", "known_error": "In our tests on 61 crystals, our DFT code and VASP agreed within 0.05 eV on a centre and 1 point on a share nine times in ten, but another choice of orbitals often changes a share by 10 to 60% of itself, and typically moves a centre by 0.1 eV, or by 0.3 for an early metal's d and 0.7 for a metal's p."}, "notes": ["Our DFT code projects the states on free atoms' orbitals, made orthogonal by Löwdin's method, and our own script averages over energy, so counts and shares are approximate.", "A shell's centre is the mean energy of the middle 80% of its filled states, over all its element's atoms, and its marks are the means around their 10% and 90% points. Its count includes its share of the bonds, so a formally empty shell has one too.", "Energies are from the Fermi level, and states are counted down to −12 eV, or −17 for Te 5s and Te 5p. A shell may have gaps between its marks, so its centre is a mean and needn't be a level. Weight in a distant band can pull a mark far out, and the centre too.", "Densities of states are of both spins, and are converged to about 5%, except beside narrow peaks and in dips. Those at the Fermi level are averaged over about 0.1 eV, so beside a steep edge they take in its tail.", "The rest of the states lies in shells that aren't named, such as most elements' outer s, or in no orbital, as between the atoms. Most metals' empty p shells aren't projected on, so their neighbours' counts and shares take in part of that weight.", "These states are calculated without spin–orbit coupling, which would split Te 5p.", "The remaining notes are on the crystal's structure and ground state.", "r²SCAN+rVV10 can give a metal moments that are too large, or that the real one lacks, and can choose the wrong order."], "structure": {"cell": {"a": 7.676, "c": 18.774}, "sites": [["Mn", "9d", 0.5, 0, 0.5], ["Rh", "3b", 0, 0, 0.5], ["Te", "6c", 0, 0, 0.2482], ["Te", "18h", 0.1643, 0.8357, 0.5805]], "relaxed_in": "r²SCAN+rVV10", "starting_structure": "a calculated one from the Alexandria database"}, "values": {"filled_shells": {"Mn 3d": {"electrons_per_atom": 5.5, "centre_eV": -3.37, "lower_mark_eV": -4.6, "upper_mark_eV": -1.7}, "Rh 4d": {"electrons_per_atom": 8.3, "centre_eV": -2.73, "lower_mark_eV": -4.7, "upper_mark_eV": -1.0}, "Te 5s": {"electrons_per_atom": 1.9, "centre_eV": -11.34, "lower_mark_eV": -12.3, "upper_mark_eV": -8.0}, "Te 5p": {"electrons_per_atom": 4.3, "centre_eV": -2.94, "lower_mark_eV": -5.0, "upper_mark_eV": -0.9}}, "states_at_the_fermi_level_per_eV_per_atom": 0.38, "mean_states_per_eV_per_atom_in_ranges_from_the_fermi_level": {"−1.5 to 0 eV": 0.59, "−0.3 to 0 eV": 0.39, "0 to 0.3 eV": 0.39, "0 to 1.5 eV": 0.6}, "shares_at_the_fermi_level_percent": {"Te 5p": 76, "Mn 3d": 13, "Rh 4d": 6, "Te 5s": 1, "the rest": 4}, "states_at_the_fermi_level_per_eV_per_atom_of_its_element": {"Mn 3d": 0.2, "Rh 4d": 0.27, "Te 5s": 0.006, "Te 5p": 0.44}}, "ground_state": {"method": "r²SCAN+rVV10", "program": "our DFT code", "energy_above_hull_meV_per_atom": 36, "magnetic_order": "ferromagnetic"}, "notes_on_the_results": {"notes": ["Within 1.5 eV of the Fermi level the density of states, per eV and atom and averaged over about 0.1 eV, is highest (1.08) at the upper end of that range. Within 1.5 eV of the Fermi level it is lowest (0.38) at −0.30 eV."]}, "run_times": {"this_property": ["Our DFT code, r²SCAN+rVV10 single point with density of states (12 atoms, 6×6×6 k-mesh, 11×11×11 k-mesh for the density of states, spin-polarised): 76 s on 16 vCPUs (AMD EPYC)."]}}